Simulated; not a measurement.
{"formula": "CaNi2Al10", "space_group": "Cmcm", "property": "relaxed structure and formation energy", "method": {"name": "r²SCAN", "program": "dft", "known_error": "On alloys and other crystals with few anions or none in our tests, it missed measured formation enthalpies by 0.05 eV per atom and volumes by 1.5% on average. Its competing phases and elements may have used any of our builds. Put on one zero, their energies agreed within 0.13 meV per atom in nine of ten, but about one magnetic run in fifty ended in another state."}, "notes": ["A learned potential took the relaxation's first steps, and DFT finished it. No distortion of lower symmetry was looked for, except any that an order of spins or orbitals brings, so the crystal may be unstable against one.", "The hull is built from a list of measured and predicted phases of these elements, in the same method. Most of those were relaxed by a learned potential and then loosely by DFT, which in a few left the potential's cell as it was.", "In our tests the cohesive energies of 22 transition metals missed by 0.4 eV per atom on average, and a compound carries its elements' errors in proportion.", "The states at the Fermi level are averaged over about 0.1 eV.", "A label such as Al1 counts that element's sites, in the structure's order.", "The formation energy is relative to fcc Ca, ferromagnetic fcc Ni and fcc Al.", "Our list of phases has no other structure of this formula, so none was compared."], "values": {"formation_energy_eV_per_atom": -0.311, "energy_above_hull_meV_per_atom": 32, "cohesive_energy_eV_per_atom": 3.95, "band_gap_eV": 0.0, "states_at_fermi_level_per_eV_per_atom": 0.4, "unenhanced_sommerfeld_coefficient_mJ_per_K2_per_mol_of_atoms": 0.94, "density_g_per_cm3": 3.48, "volume_Å3_per_atom": 15.66, "magnetic_order": "none", "dimensions_of_bonding": 3, "is_polar": false, "nearest_neighbours_Å": {"Ni–Al": 2.53, "Al–Al": 2.62, "Ca–Al": 3.14}, "neighbours": {"Ca": "16 Al at 3.14 to 3.54 Å and 4 Ni at 3.43 Å", "Ni": "10 Al at 2.53 to 2.76 Å and 2 Ca at 3.43 Å [icosahedron]", "Al1": "2 Ni at 2.54 Å, 8 Al at 2.67 to 2.81 Å and 2 Ca at 3.26 Å [distorted icosahedron]", "Al2 and Al5": "2 Ni at 2.53 to 2.57 Å, 8 Al at 2.64 to 2.89 Å and 2 Ca at 3.17 to 3.54 Å [distorted icosahedron]", "Al3": "10 Al at 2.63 to 3.26 Å, 2 Ni at 2.65 Å and 1 Ca at 3.14 Å", "Al4": "11 Al at 2.62 to 3.26 Å, 2 Ni at 2.76 Å and 1 Ca at 3.15 Å"}, "lowest_mixture_of_other_formulas": [{"formula": "CaNi2Al8", "space_group": "Pbam", "share_of_atoms": 0.846, "formation_energy_eV_per_atom": -0.405, "structure_is_from": "the Materials Project"}, {"formula": "Al", "share_of_atoms": 0.154}], "energy_above_that_mixture_meV_per_atom": 32}, "structure": {"cell": {"a": 8.924, "b": 10.132, "c": 9.009}, "sites": [["Ca", "4c", 0, 0.1219, 0.25], ["Ni", "8d", 0.25, 0.25, 0], ["Al", "8e", 0.2243, 0, 0], ["Al", "8f", 0, 0.1614, 0.5996], ["Al", "8f", 0, 0.3811, 0.0583], ["Al", "8g", 0.1466, 0.6217, 0.25], ["Al", "8g", 0.2332, 0.3628, 0.25]], "relaxed_in": "r²SCAN", "before_relaxation": {"source": "a calculated one from the Alexandria database", "space_group": "Cmcm", "cell": {"a": 8.973, "b": 10.166, "c": 9.185}, "sites": [["Ca", "4c", 0, 0.1226, 0.25], ["Ni", "8d", 0.25, 0.25, 0], ["Al", "8e", 0.2242, 0, 0], ["Al", "8f", 0, 0.1593, 0.6], ["Al", "8f", 0, 0.3799, 0.0562], ["Al", "8g", 0.1473, 0.622, 0.25], ["Al", "8g", 0.2303, 0.3631, 0.25]]}}, "notes_on_the_results": {"notes": ["No lower state came from starting with parallel or opposed spins."]}, "run_times": {"relaxation_and_ground_state": ["The learned potential PET-OMat, first guess at the structure, which DFT may not use (26 atoms): 9 s on 4 vCPUs (Intel Xeon).", "r²SCAN single point (26 atoms, 32 k-points, spin-polarised): 36 s on 4 vCPUs (AMD EPYC).", "r²SCAN single point, 10 runs: from 7 s (26 atoms, 96 k-points, light settings) to 26 s (52 atoms, 48 k-points, spin-polarised, light settings) on 16 vCPUs (AMD EPYC), summing to 2.5 min.", "r²SCAN relaxation (26 atoms, 108 k-points, 6 steps): 19 s on 16 vCPUs (AMD EPYC).", "r²SCAN single point with band energies (26 atoms, 108 k-points, bands at 103 k-points): 30 s on 16 vCPUs (AMD EPYC).", "Together these used 56 vCPU-minutes."]}}